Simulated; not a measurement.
{"film": "amorphous SiBCN with 8% H", "gas": "HF", "bond": "Si–C", "reaction": "Si–C + HF → Si–F + H–C", "method": "Plane-wave PAW DFT in VASP 6.6.1, at Γ, in fixed periodic cells with one molecule and no spin. The learned potential PET-MAD, with D3(BJ), proposed paths from each bond's roomiest sides, chose the bonds that DFT repeats, and chose the optimiser's steps. r²SCAN+rVV10 converged every minimum and saddle on its own forces at 400 eV, and relaxed down both sides of each saddle. Vibrations, and the energies that an outcome or a doubt quotes, are also at those settings. The other energies are single points at those structures, at 600 eV and with harder PAW datasets for most non-metals, in r²SCAN+rVV10, r²SCAN, rev-vdW-DF2 and PBE0-D3(BJ), of which the last three may prefer other structures. The top and the products were also tried as a triplet and with opposed spins, in r²SCAN+rVV10.", "cells": "The film is modelled by 5 periodic cells, with no surface, which were chosen from 12 for a low energy and a wide gap. Each was built from chosen groups, with no dangling bond, by Wooten, Winer and Weaire's bond switching on our own rough springs, at a chosen 2.3 g/cm³, so its chemistry is assumed, and a deposited film has more defects. The learned potential PET-MAD-S 1.6 then relaxed each, with or without a brief anneal, and kept whichever of 20 or more local disturbances lowered it, and r²SCAN+rVV10 relaxed it to zero stress. Relaxing them broke a few bonds in four of the five, so their gaps and their easiest reactions may be those of defects. This record uses 3 of them, with their atoms relaxed again in VASP.", "atoms_in_a_cell": {"Si": 28, "B": 24, "N": 54, "C": 8, "H": 10}, "check_against_measurements": "These reactions missed our check against the literature, which is thin, and covers only H₂O and H₂ at Si–O, Ge–O, Si–Si and Si–N. With zero-point energies, r²SCAN+rVV10's lowest energies of reaction were 0.5 to 1.6 eV under four measured enthalpies, in silica, a sodium silicate and amorphous silicon, with one sign right. That mean error of 1.1 eV, or 530% of their size, misses both our first mark of 35% and the looser 0.3 eV that replaced it. Looking afterwards, we found each measured value between our lowest and typical ones, so these quickly made cells' most strained bonds are probably weaker than those that such measurements see. Only two of three measured orders were right, as H₂ came out harder to free from silicon than from its nitride. Two barriers met their mark of 25% on average, which says little: H₂'s release from silicon was 36% too high, and SiO₂'s typical barrier for H₂O matched a value that a model only extrapolates from the growth of cracks.", "known_errors": "In 14 such reactions of small molecules, all four functionals put the top too low against CCSD(T), by 0.16 to 0.23 eV on average (12 to 18%). So their agreement doesn't bound the error, and a rate may be 10³ to 10⁴ times too high at 25 °C, though tunnelling would raise the true one. Their energies of reaction were 0.03 to 0.05 eV off (4 to 8%). At 26 bonds in films, none of them a sulphide or selenide, our second DFT code agreed in r²SCAN+rVV10 to about 0.01 eV (1 to 2%). So did a 2×2×2 mesh, but for In₂O₃ and silicon's Si–Si, where it was 0.05 to 0.08 eV higher (3 to 13%). The search can miss the molecule's lowest pose near a bond, which leaves a barrier too low. The rest is by the learned potential. In a cell twice as wide, tops moved by 0.05 eV on average (3%) and products by 0.08 eV (13%), mostly down. The choice of random bonds leaves a typical value unsure by about 0.2 eV (11% of a top, and 27% of an energy of reaction), and a lowest value depends on these cells' few most strained bonds. In eight cases of silicon's compounds with no metal, a search with twice the effort moved no lowest or median top or energy of reaction by over 0.07 eV (7% of their mean size).", "definitions": "The molecule H–Y splits across one of the film's bonds M–X, to give M–Y and X–H. Here M is Si, X is C, and Y is the molecule's F. Energies over the free gas include the strain of making room in a cell of fixed volume, which a surface would spare, and which can outweigh the bonds' own energies in a dense film or for a large molecule. The molecule reacts alone, inside the film. A second molecule, a surface, a charge or a radical can lower the barrier greatly. Other reactions, as where H goes to an atom that isn't bonded to M, weren't searched, and may be easier or end lower. These products too may lie lower once they have moved further apart. The top is the path's highest saddle, and the barrier counts from the lowest minimum found before it, which is usually the intact molecule near the bond or bound to M. Its way through the film to that minimum isn't included, and may be the slower step. The potential also proposed other forms of the molecule and of the products near the path's two ends, and the ways between those and the path weren't followed. The energy of reaction is that of the products' lowest form found. Where the film relaxed lower once the gas was taken away, energies count from that. Rates are for one bond, by harmonic transition-state theory, with no tunnelling or back reaction. Only the molecule, M, X and X's own H vibrate, none more softly than 60 cm⁻¹. A prefactor goes with the barrier as given, and so holds the zero-point term. The rate at 1 bar is the rate once there times the chance that a molecule is there, in equilibrium with an ideal gas, and free energies have each gas at 1 bar. The film needn't last at these temperatures.", "search": "The cells have 52 such bonds. The potential searched 24 at random, and 24 more whose tops or products were their cell's lowest in a quicker look at the rest. At the random ones it found products that didn't last at 8, the molecule splitting at another bond first at 7, other bonds reacting too or instead at 6, no path at 2 and a saddle at 1. Those counts aren't DFT's.", "summary_eV": {"the lowest top over the free gas": {"r²SCAN+rVV10": -0.59, "r²SCAN": -0.44, "rev-vdW-DF2": -0.57, "PBE0-D3(BJ)": -0.4, "note": "Of the 7 bonds studied, the molecule splits at another bond first at 6. By the potential, the molecule splits at another bond first at 7 of 24 random bonds, so it may have easier ways to react. M and X stay bonded."}, "the barrier at the bond with the lowest top": {"r²SCAN+rVV10": 0.19, "r²SCAN": 0.19, "rev-vdW-DF2": 0.13, "PBE0-D3(BJ)": 0.29, "note": "Of the 7 bonds studied, the molecule splits at another bond first at 6. By the potential, the molecule splits at another bond first at 7 of 24 random bonds, so it may have easier ways to react. M and X stay bonded."}, "the lowest energy of reaction": {"r²SCAN+rVV10": -3.54, "r²SCAN": -3.4, "rev-vdW-DF2": -3.35, "PBE0-D3(BJ)": -3.47, "note": "M and X stay bonded."}, "a typical top over the free gas": {"note": "Of the 3 typical bonds studied, the molecule splits at another bond first at 3."}, "a typical barrier": {"note": "Of the 3 typical bonds studied, the molecule splits at another bond first at 3."}, "a typical energy of reaction": {"r²SCAN+rVV10": -0.19, "r²SCAN": -0.02, "rev-vdW-DF2": -0.08, "PBE0-D3(BJ)": -0.09, "note": "It's over 3 bonds. The potential found a path of this reaction's own at only 1 of 24 random bonds."}}, "methods_agree_on": {"the sign of the lowest energy of reaction": true, "the sign of a typical energy of reaction": true, "the order of their energies of reaction": true}, "bonds": [{"cell": 1, "atoms_M_and_X": [3, 99], "chosen_for": "being typical", "outcome": "By the potential, the molecule splits at another bond first, so only these products are given, as DFT relaxed them from the potential's.", "over_the_free_gas_and_the_bare_film_eV": {"products": {"r²SCAN+rVV10": -0.63, "r²SCAN": -0.47, "rev-vdW-DF2": -0.5, "PBE0-D3(BJ)": -0.67}}, "r²SCAN+rVV10": {"zero-point_energies_to_add_eV": {"products": 0.16}, "bare_film": {"M's_neighbours_Å": "N 1.71, N 1.76, N 1.77, C 1.96", "X's_neighbours_Å": "B 1.64, Si 1.87, Si 1.96, Si 1.96", "angles_at_X_from_M_degrees": [80, 108, 134], "distances_Å": {"M–X": 1.96}, "Bader_charges": {"M": 2.97, "X": -2.66}, "gap_at_Γ_eV": {"r²SCAN+rVV10": 2.67, "PBE0-D3(BJ)": 4.09}}, "products": {"distances_Å": {"M–X": 3.42, "M–Y": 1.64, "Y–H": 3.42, "X–H": 1.1}, "Bader_charges": {"M": 3.13, "X": -1.96, "Y": -0.9, "H": -0.07}, "Y's_neighbours_Å": "Si 1.64", "other_bonds_changed": {"made": {"Si–C": 1, "B–N": 1}}, "gap_at_Γ_eV": {"r²SCAN+rVV10": 2.44, "PBE0-D3(BJ)": 3.87}}, "atoms_about_M_in_the_products_Å": "Si(M) 0.00 0.00 0.00; F(Y) 1.09 0.64 -1.05; N -1.37 -0.01 -0.98; N 0.60 -1.53 0.40; N 0.31 1.20 1.24; B 0.81 -1.64 1.88; Si 1.82 -1.93 -0.79; Si 0.34 2.76 0.36; Si -1.64 1.44 -1.77; N -0.62 2.73 -1.22; N -0.06 -1.68 -2.62; C(X) 2.55 -0.82 -2.12; C 2.01 3.14 -0.29; Si 1.28 -0.86 -3.44; N 3.13 -2.25 0.22; B 2.44 2.48 -1.75; H 1.15 1.93 -3.26; N 1.51 -3.33 -1.69; B 3.65 0.24 -1.72; N 1.43 2.77 -2.73; H(H) 3.20 -1.64 -2.51; N 3.65 1.67 -2.08; H 4.51 -1.45 -1.43; N 4.80 -0.49 -1.28; Si 2.82 -4.45 -1.78; C 1.88 -1.89 -4.96; N 3.33 0.51 -4.63; N 4.37 -3.78 -2.03; Si 3.89 -1.15 -4.89; B 4.57 -3.35 -3.45; N 5.17 -2.06 -3.83", "rates": {"25 °C": {"free_energy_of_reaction_eV": -0.04}, "400 °C": {"free_energy_of_reaction_eV": 0.59}, "900 °C": {"free_energy_of_reaction_eV": 1.42}}}}, {"cell": 1, "atoms_M_and_X": [4, 104], "chosen_for": "low products", "outcome": "By the potential, the molecule splits at another bond first, so only these products are given, as DFT relaxed them from the potential's. M and X stay bonded in the products.", "over_the_free_gas_and_the_bare_film_eV": {"products": {"r²SCAN+rVV10": -3.54, "r²SCAN": -3.4, "rev-vdW-DF2": -3.35, "PBE0-D3(BJ)": -3.47}}, "r²SCAN+rVV10": {"zero-point_energies_to_add_eV": {"products": 0.12}, "bare_film": {"M's_neighbours_Å": "N 1.71, N 1.71, C 1.77", "X's_neighbours_Å": "B 1.42, Si 1.77, Si 1.87", "angles_at_X_from_M_degrees": [110, 117], "distances_Å": {"M–X": 1.77}, "Bader_charges": {"M": 2.78, "X": -2.62}, "gap_at_Γ_eV": {"r²SCAN+rVV10": 2.67, "PBE0-D3(BJ)": 4.09}}, "products": {"distances_Å": {"M–X": 1.88, "M–Y": 1.61, "Y–H": 2.73, "X–H": 1.11}, "Bader_charges": {"M": 3.05, "X": -2.08, "Y": -0.87, "H": 0.05}, "Y's_neighbours_Å": "Si 1.61", "other_bonds_changed": {"made": {"B–N": 1}}, "gap_at_Γ_eV": {"r²SCAN+rVV10": 2.52, "PBE0-D3(BJ)": 3.93}}, "atoms_about_M_in_the_products_Å": "Si(M) 0.00 0.00 0.00; F(Y) -0.94 0.95 -0.90; N -0.83 -0.19 1.48; N 1.49 0.90 0.15; C(X) 0.14 -1.62 -0.95; H(H) -0.77 -1.68 -1.58; B 1.28 -1.33 -1.97; B -0.46 0.59 2.65; Si 2.23 1.14 -1.45; Si -1.82 -1.62 1.68; N 2.64 -0.69 -1.51; Si 0.14 -3.27 0.04; N 1.13 1.43 -2.81; N -1.12 -3.13 1.20; H -3.33 -0.86 -1.41; N 1.13 -1.32 -3.39; N -3.70 0.01 -1.04; N 1.58 -3.43 0.92", "rates": {"25 °C": {"free_energy_of_reaction_eV": -2.99}, "400 °C": {"free_energy_of_reaction_eV": -2.38}, "900 °C": {"free_energy_of_reaction_eV": -1.59}}}}, {"cell": 1, "atoms_M_and_X": [10, 103], "chosen_for": "being typical", "outcome": "By the potential, the molecule splits at another bond first, so only these products are given, as DFT relaxed them from the potential's.", "over_the_free_gas_and_the_bare_film_eV": {"products": {"r²SCAN+rVV10": -0.23, "r²SCAN": -0.03, "rev-vdW-DF2": -0.19, "PBE0-D3(BJ)": -0.07}}, "r²SCAN+rVV10": {"zero-point_energies_to_add_eV": {"products": 0.12}, "bare_film": {"M's_neighbours_Å": "N 1.72, N 1.77, N 1.80, C 1.90", "X's_neighbours_Å": "B 1.55, B 1.59, Si 1.82, Si 1.90", "angles_at_X_from_M_degrees": [99, 107, 119], "distances_Å": {"M–X": 1.9}, "Bader_charges": {"M": 3.0, "X": -2.74}, "gap_at_Γ_eV": {"r²SCAN+rVV10": 2.67, "PBE0-D3(BJ)": 4.09}}, "products": {"distances_Å": {"M–X": 3.82, "M–Y": 1.57, "Y–H": 3.41, "X–H": 1.1}, "Bader_charges": {"M": 3.13, "X": -1.98, "Y": -0.88, "H": 0.03}, "Y's_neighbours_Å": "Si 1.57", "other_bonds_changed": {"made": {"B–N": 1}}, "gap_at_Γ_eV": {"r²SCAN+rVV10": 2.71, "PBE0-D3(BJ)": 4.18}}, "atoms_about_M_in_the_products_Å": "Si(M) 0.00 0.00 0.00; F(Y) 1.02 1.17 0.26; N -0.49 0.39 -1.56; N 1.01 -1.40 -0.16; N -1.13 0.27 1.32; B -0.03 -2.41 -0.27; B -1.34 -0.65 -2.04; C -1.02 -2.15 -1.48; B -2.57 -0.10 1.12; B 3.22 0.88 0.29; N 3.21 -0.34 1.04; N 0.58 2.51 2.47; B 1.95 1.97 2.29; N 0.37 3.52 -0.77; N 3.40 0.72 -1.16; C(X) 2.90 2.25 1.06; Si 2.07 3.43 -0.07; N 2.37 0.99 3.26; H(H) 3.83 2.74 1.37; N 3.19 3.59 -1.32; N 1.51 4.73 0.88; H 3.38 3.48 3.98; H 4.31 4.91 1.10; N 3.98 4.17 3.55; N 3.83 5.73 1.47", "rates": {"25 °C": {"free_energy_of_reaction_eV": 0.32}, "400 °C": {"free_energy_of_reaction_eV": 0.93}, "900 °C": {"free_energy_of_reaction_eV": 1.73}}}}, {"cell": 1, "atoms_M_and_X": [15, 104], "chosen_for": "a low top", "outcome": "The path has one saddle. M and X stay bonded in the products.", "over_the_free_gas_and_the_bare_film_eV": {"before the top": {"r²SCAN+rVV10": -0.78, "r²SCAN": -0.63, "rev-vdW-DF2": -0.7, "PBE0-D3(BJ)": -0.69}, "top": {"r²SCAN+rVV10": -0.59, "r²SCAN": -0.44, "rev-vdW-DF2": -0.57, "PBE0-D3(BJ)": -0.4}, "products": {"r²SCAN+rVV10": -1.55, "r²SCAN": -1.41, "rev-vdW-DF2": -1.4, "PBE0-D3(BJ)": -1.37}}, "barrier_eV": {"r²SCAN+rVV10": 0.19, "r²SCAN": 0.19, "rev-vdW-DF2": 0.13, "PBE0-D3(BJ)": 0.29}, "r²SCAN+rVV10": {"zero-point_energies_to_add_eV": {"before the top": 0.04, "top": -0.01, "products": 0.09}, "top's_imaginary_wavenumber_with_the_rest_of_the_film_held_per_cm": 51, "film_relaxed_lower_by_eV": 0.04, "bare_film": {"M's_neighbours_Å": "N 1.73, N 1.73, N 1.75, C 1.82", "X's_neighbours_Å": "B 1.48, Si 1.80, Si 1.82", "angles_at_X_from_M_degrees": [106, 133], "distances_Å": {"M–X": 1.82}, "Bader_charges": {"M": 3.04, "X": -2.58}, "gap_at_Γ_eV": {"r²SCAN+rVV10": 2.49, "PBE0-D3(BJ)": 3.94}}, "before the top": {"distances_Å": {"M–X": 1.84, "M–Y": 3.17, "Y–H": 1.0, "X–H": 1.69}, "Bader_charges": {"M": 3.04, "X": -2.57, "Y": -0.8, "H": 0.68}, "Y's_neighbours_Å": "H 1.00", "other_bonds_changed": {"made": {"B–N": 1}}, "gap_at_Γ_eV": {"r²SCAN+rVV10": 2.81, "PBE0-D3(BJ)": 4.31}}, "top": {"distances_Å": {"M–X": 1.87, "M–Y": 2.87, "Y–H": 1.41, "X–H": 1.22}, "Bader_charges": {"M": 3.05, "X": -2.39, "Y": -0.8, "H": 0.39}, "other_bonds_changed": {"made": {"B–N": 1}}, "gap_at_Γ_eV": {"r²SCAN+rVV10": 3.0, "PBE0-D3(BJ)": 4.55}}, "products": {"distances_Å": {"M–X": 1.95, "M–Y": 1.72, "Y–H": 2.27, "X–H": 1.11}, "Bader_charges": {"M": 3.1, "X": -2.06, "Y": -0.88, "H": 0.08}, "Y's_neighbours_Å": "Si 1.72", "other_bonds_changed": {"made": {"Si–C": 1, "B–N": 1}}, "gap_at_Γ_eV": {"r²SCAN+rVV10": 2.75, "PBE0-D3(BJ)": 4.32}}, "atoms_about_M_at_the_top_Å": "Si(M) 0.00 0.00 0.00; N 1.39 -0.30 0.96; N -1.21 0.24 1.20; N -0.10 -1.38 -1.06; C(X) 0.37 1.68 -0.73; H(H) -0.78 1.74 -1.12; H -1.05 -1.58 -1.36; B 1.49 0.40 2.26; F(Y) -2.07 1.30 -1.49; Si 2.70 -1.02 0.19; B 0.94 -2.23 -1.64; Si 0.80 2.72 0.74; B 1.26 2.02 -1.91; Si -1.88 1.77 1.66; N -0.73 3.10 1.55; N 1.04 2.05 -3.34; N 2.63 2.75 -1.54; H -3.17 2.57 -1.34; N 1.61 4.22 0.27; N -3.72 3.41 -1.04", "rates": {"25 °C": {"log10_prefactor_per_s": 13.1, "log10_rate_once_there_per_s": 9.9, "log10_rate_at_1_bar_per_s": 9.9, "its_range_over_the_methods": [8.3, 10.9], "free_energy_of_reaction_eV": -1.04}, "400 °C": {"log10_prefactor_per_s": 12.7, "log10_rate_once_there_per_s": 11.2, "log10_rate_at_1_bar_per_s": 10.0, "its_range_over_the_methods": [8.7, 10.0], "free_energy_of_reaction_eV": -0.45}, "900 °C": {"log10_prefactor_per_s": 12.5, "log10_rate_once_there_per_s": 11.7, "log10_rate_at_1_bar_per_s": 8.2, "its_range_over_the_methods": [7.4, 8.2], "free_energy_of_reaction_eV": 0.31}}}}, {"cell": 2, "atoms_M_and_X": [13, 97], "chosen_for": "a low top", "outcome": "By DFT, the molecule splits at another bond first, so only these products are given, as DFT relaxed them from the potential's. M and X stay bonded in the products.", "over_the_free_gas_and_the_bare_film_eV": {"products": {"r²SCAN+rVV10": -0.07, "r²SCAN": 0.08, "rev-vdW-DF2": 0.18, "PBE0-D3(BJ)": 0.11}}, "r²SCAN+rVV10": {"zero-point_energies_to_add_eV": {"products": 0.07}, "bare_film": {"M's_neighbours_Å": "N 1.74, N 1.76, N 1.79, C 1.90", "X's_neighbours_Å": "B 1.59, B 1.60, Si 1.90, Si 1.93", "angles_at_X_from_M_degrees": [91, 109, 118], "distances_Å": {"M–X": 1.9}, "Bader_charges": {"M": 2.98, "X": -2.61}, "gap_at_Γ_eV": {"r²SCAN+rVV10": 2.74, "PBE0-D3(BJ)": 4.3}}, "products": {"distances_Å": {"M–X": 1.97, "M–Y": 1.71, "Y–H": 2.46, "X–H": 1.14}, "Bader_charges": {"M": 3.06, "X": -2.09, "Y": -0.87, "H": 0.06}, "Y's_neighbours_Å": "Si 1.71", "gap_at_Γ_eV": {"r²SCAN+rVV10": 2.76, "PBE0-D3(BJ)": 4.32}}, "atoms_about_M_in_the_products_Å": "Si(M) 0.00 0.00 0.00; F(Y) -1.14 1.08 -0.69; N -1.28 -0.85 0.82; N 0.99 1.40 0.49; C(X) 0.20 -0.73 -1.81; N 1.29 -1.54 0.29; H(H) 0.73 0.24 -2.06; H -2.17 -0.42 0.58; H 0.80 2.16 -0.16; B -1.23 -0.43 -2.49; Si 0.77 -2.49 -1.18; B 1.73 -0.73 -2.76; N -0.76 -3.15 -0.81; N -2.61 -0.88 -2.33; N 2.97 -0.64 -1.99; N -1.07 0.44 -3.63; B -1.43 1.74 -3.13; N -0.34 2.63 -3.02; B -2.86 2.90 -1.36; N 1.37 -0.85 -4.11; C -2.88 2.06 -2.64; Si -0.33 -0.61 -4.66", "rates": {"25 °C": {"free_energy_of_reaction_eV": 0.41}, "400 °C": {"free_energy_of_reaction_eV": 0.99}, "900 °C": {"free_energy_of_reaction_eV": 1.74}}}}, {"cell": 3, "atoms_M_and_X": [10, 102], "chosen_for": "being typical", "outcome": "By the potential, the molecule splits at another bond first, so only these products are given, as DFT relaxed them from the potential's.", "over_the_free_gas_and_the_bare_film_eV": {"products": {"r²SCAN+rVV10": 0.28, "r²SCAN": 0.45, "rev-vdW-DF2": 0.47, "PBE0-D3(BJ)": 0.46}}, "r²SCAN+rVV10": {"zero-point_energies_to_add_eV": {"products": 0.16}, "bare_film": {"M's_neighbours_Å": "N 1.73, N 1.76, C 1.88, C 2.01", "X's_neighbours_Å": "Si 1.87, Si 1.89, Si 1.97, Si 2.01", "angles_at_X_from_M_degrees": [91, 115, 117], "distances_Å": {"M–X": 2.01}, "Bader_charges": {"M": 2.88, "X": -2.67}, "gap_at_Γ_eV": {"r²SCAN+rVV10": 2.25, "PBE0-D3(BJ)": 3.82}}, "products": {"distances_Å": {"M–X": 3.1, "M–Y": 1.63, "Y–H": 2.02, "X–H": 1.08}, "Bader_charges": {"M": 3.03, "X": -2.01, "Y": -0.9, "H": 0.03}, "Y's_neighbours_Å": "Si 1.63", "gap_at_Γ_eV": {"r²SCAN+rVV10": 2.27, "PBE0-D3(BJ)": 3.88}}, "atoms_about_M_in_the_products_Å": "Si(M) 0.00 0.00 0.00; F(Y) 0.50 -0.57 -1.44; N 1.52 0.68 0.34; N -1.16 1.30 -0.06; C -0.74 -1.64 0.52; H(H) -1.35 0.15 -1.80; B 1.59 0.80 1.78; B 0.59 -2.53 0.58; B 2.01 1.72 -0.79; B -2.41 1.28 0.67; N -1.29 0.24 2.49; Si -2.25 -1.02 1.56; C(X) -1.17 0.32 -2.85; Si 0.46 1.52 -2.72; N 1.37 -2.81 -0.64; Si -1.76 -2.57 -0.72; N 2.10 1.08 -2.35; B 2.72 -0.14 -2.71; Si -0.97 -1.42 -3.45; N 3.44 -0.91 -1.70; N -2.24 -2.23 -2.41; N 0.37 -2.42 -3.23; B -4.04 0.00 -0.54; N -3.78 1.05 -1.61; Si -2.94 0.88 -3.15; N -2.83 2.60 -3.35; N -0.71 -1.22 -5.20; Si -1.62 2.72 -4.50; B -0.67 0.18 -5.63; N -1.66 1.20 -5.29", "rates": {"25 °C": {"free_energy_of_reaction_eV": 0.88}, "400 °C": {"free_energy_of_reaction_eV": 1.51}, "900 °C": {"free_energy_of_reaction_eV": 2.34}}}}, {"cell": 3, "atoms_M_and_X": [16, 97], "chosen_for": "a low top", "outcome": "By DFT, the molecule splits at another bond first, so only these products are given, as DFT relaxed them from the potential's.", "over_the_free_gas_and_the_bare_film_eV": {"products": {"r²SCAN+rVV10": 1.08, "r²SCAN": 1.25, "rev-vdW-DF2": 1.31, "PBE0-D3(BJ)": 1.2}}, "r²SCAN+rVV10": {"zero-point_energies_to_add_eV": {"products": 0.16}, "bare_film": {"M's_neighbours_Å": "N 1.71, N 1.76, N 1.80, C 1.98", "X's_neighbours_Å": "B 1.60, Si 1.83, Si 1.88, Si 1.98", "angles_at_X_from_M_degrees": [97, 102, 136], "distances_Å": {"M–X": 1.98}, "Bader_charges": {"M": 2.97, "X": -2.68}, "gap_at_Γ_eV": {"r²SCAN+rVV10": 2.25, "PBE0-D3(BJ)": 3.82}}, "products": {"distances_Å": {"M–X": 2.8, "M–Y": 1.77, "Y–H": 1.87, "X–H": 1.09}, "Bader_charges": {"M": 3.09, "X": -2.06, "Y": -0.92, "H": -0.04}, "Y's_neighbours_Å": "Si 1.77, Si 1.89", "other_bonds_changed": {"made": {"Si–F(Y)": 1}}, "gap_at_Γ_eV": {"r²SCAN+rVV10": 2.27, "PBE0-D3(BJ)": 3.84}}, "atoms_about_M_in_the_products_Å": "Si(M) 0.00 0.00 0.00; N -0.66 -0.59 1.45; N -0.69 1.12 -1.08; F(Y) 1.13 -1.36 0.11; N 1.14 1.19 0.77; H(H) 1.78 0.07 -0.90; N -0.55 -1.52 -1.38; B 0.14 2.34 -1.02; Si 0.58 -1.81 1.86; B -1.21 0.35 2.40; B 0.25 2.34 1.39; C(X) 2.09 -0.43 -1.82; B -1.46 1.05 -2.27; Si 2.60 0.58 1.48; Si 0.81 -1.50 -2.53; Si -1.12 -2.91 -0.39; N -0.13 -3.15 0.99; N 1.31 2.44 -1.81; C 2.33 -1.19 2.08; Si 2.38 1.23 -2.46; B 3.25 -1.41 -1.40; B 3.22 -2.19 1.21; H 1.27 -3.59 -1.58; N 1.22 -3.13 -2.49; N 4.10 0.59 0.57; N 3.75 -1.90 -0.11; B 3.96 1.79 -0.29; N 3.93 1.68 -1.77; N 4.11 -1.81 -2.49", "rates": {"25 °C": {"free_energy_of_reaction_eV": 1.68}, "400 °C": {"free_energy_of_reaction_eV": 2.31}, "900 °C": {"free_energy_of_reaction_eV": 3.15}}}}], "run_times": ["r²SCAN+rVV10 relaxation of the film alone, in VASP, 3 runs (124 atoms): 231 to 258 s each on 16 vCPUs (AMD EPYC, Intel Xeon).", "a search for the reaction's paths with the learned potential PET-MAD and D3(BJ), 3 runs (126 atoms): 6,617 to 11,592 s each on 8 vCPUs (AMD EPYC, Intel Xeon).", "r²SCAN+rVV10 search for the saddle and its two sides, in VASP, with the learned potential PET-MAD choosing the steps, 3 runs (126 atoms): 998 to 7,383 s each on 16 vCPUs (AMD EPYC, Intel Xeon).", "r²SCAN+rVV10 relaxation of the products, in VASP, with the learned potential PET-MAD choosing the steps, 7 runs (126 atoms): 200 to 445 s each on 16 vCPUs (AMD EPYC).", "single points in r²SCAN+rVV10, then rev-vdW-DF2, then r²SCAN, then PBE0-D3(BJ), in VASP, 14 runs (2 to 126 atoms): 238 to 1,491 s each on 16 vCPUs (AMD EPYC, Intel Xeon).", "r²SCAN+rVV10 vibrations of the reacting atoms, by finite differences, in VASP, 16 runs (124 to 126 atoms): 443 to 1,178 s each on 16 vCPUs (AMD EPYC, Intel Xeon).", "r²SCAN+rVV10 single points with no spin, opposed spins and as a triplet, in VASP, 8 runs (126 atoms): 430 to 899 s each on 16 vCPUs (AMD EPYC, Intel Xeon).", "r²SCAN+rVV10 relaxation of the film once the gas is taken out, in VASP, with the learned potential PET-MAD choosing the steps, 8 runs (124 atoms): 192 to 371 s each on 16 vCPUs (AMD EPYC, Intel Xeon).", "r²SCAN+rVV10 relaxation and vibrations of the free gas, in VASP (2 atoms): 341 s on 16 vCPUs (Intel Xeon)."]}